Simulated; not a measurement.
{"step": "Si–H + H on an anion → bare Si + H₂, in a cell of charge +1", "site": "a dangling bond on Si, backed by two Ge and one Si", "place": "0.6 Å into the Si₀.₇₅Ge₀.₂₅ from interface 4, the lower (001) face of Si₀.₇₅Ge₀.₂₅ under SiO₂", "stack": "HfO₂/SiO₂ on Si₀.₇₅Ge₀.₂₅(001)", "series": ["H that takes the H off one passivated site (at H116, a dangling bond on Si, backed by two Ge and one Si) in a stack of HfO₂/SiO₂ on Si₀.₇₅Ge₀.₂₅(001), by that H", "the step X–H + H on an anion → bare X + H₂, in a cell of charge +1 (X is the site's own atom), at the dangling bonds in a stack of HfO₂/SiO₂ on Si₀.₇₅Ge₀.₂₅(001)", "X–H + H on an anion → bare X + H₂, in a cell of charge +1 (X is the site's own atom), at the dangling bond that H116 leaves in a stack of HfO₂/SiO₂ on Si(001), and in stacks of the same bonding, by the channel's share of Ge"], "model": "The clean cell has 289 atoms and is 10.9 × 10.9 Å in the plane. It repeats 16 Å of Si₀.₇₅Ge₀.₂₅, 6 Å of amorphous SiO₂, 10 Å of amorphous HfO₂ and 6 Å of amorphous SiO₂, with no vacuum. The cell is a periodic stack of 16 Å of Si₀.₇₅Ge₀.₂₅(001), at Si's r²SCAN lattice in the plane, and 10 Å of amorphous HfO₂, of about 9.5 g/cm³, with 6 Å of amorphous SiO₂ between them on each side. The alloy is ordered, and its outermost plane on each face is all Si. The channel's two faces have 24 Si–O and 4 Si–H bonds, and 2 Si–Si between their own atoms. The film has just enough oxygen to close every shell. The learned potentials NEP89 and PET-MAD melted the film and cooled it over about 160 ps, with restraints that kept the faces' chosen bonds, the layers and a small dipole, and kept it from crystallising. It was chosen from several such quenches for a clean gap and a weak field in the channel, in r²SCAN, as HfO₂/SiO₂ on Si(001), whose elements were then changed. r²SCAN made and undid 12 defects in it, to let it settle, and relaxed its atoms and its period. A real interface has many local structures, and this is only one model.", "method": "Plane-wave PAW DFT in our DFT code, with waves that fade out about a cutoff of 510 eV and end at 561, the one k-point (¼, ¼, ¼) and 0.01 eV of Gaussian smearing. A model of springs sketched routes for this step, with its possible partners and the sides from which they meet. A learned potential followed those, and proposed 4 routes. The meta-GGA r²SCAN took a single point at each one's top, and relaxed the ends of each, with all atoms free in a fixed lattice. It ran a climbing-image nudged elastic band of five inner images on 2 of them, and the one with about the lowest top is given, with a preference for the named bonds and for low ends. The screened hybrid HSE06 then relaxed that route's ends and band again. The values in the double range-separated hybrid HISS are single points on HSE06's structures. A charge's periodic images are removed by this study's own solution of Komsa and Pasquarello's model for layered dielectrics. A band edge is the bulk's in the same functional, lined up by the potential in its layer. Every functional's start, top and end were solved with a search for lower electronic states. This is one step at one site of one model, and another mechanism can be lower. The energies have no vibrations, tunnelling or temperature.", "known_errors": "Against 10 measured activation energies of H₂'s reaction with dangling bonds and of the H's loss, with zero-point terms, HSE06 was 0.35 eV off on average (16% of their size). That missed our marks, but beat predicting no change between like cases. The others' mean misses were: HISS 0.36 eV (17%), r²SCAN 0.39 eV (18%). At the Si and Ge of a channel, its barriers counted from H₂ in the gas were on average 0.33 eV too low (21%), and its energies to free an H atom 0.48 eV too high (18%). Some of the measured barriers count from H₂ dissolved in the oxide, which could move that first error by 0.1 eV (6%) either way. Those are all in Si, SiGe, SiC or SiO₂, and no other material's, passivant's or step's energy was checked. This stack's HSE06 barrier for holes from amorphous HfO₂ into amorphous SiO₂, as a mean over its interfaces, is 0.54 eV (53%) under the median of 2 laboratories' measurements. In 162 cases drawn at random, a wider search from another seed found a top over 0.1 eV lower in r²SCAN for 11, by up to 1.05 eV (65% of its barrier). In 124 cases, VASP's r²SCAN barrier on the same structures differed by 0.01 eV on average (0.9%). A site alone was relaxed once from the clean stack's structure, with no search for lower forms. ", "notes": ["In HSE06 the program warned that an end may lie above its minimum, which would make the barrier from it too low.", "In HSE06 the path dips at least 0.07 eV under its end on that side of the top, so the barrier from that dip is higher.", "In r²SCAN the end has a hole in the stack's own bands, or on atoms further from the site. Its energy then may depend on this thin cell, so no barrier or reaction energy uses it."], "conventions": "The reaction energy is the end's less the start's. Each is this route's own local minimum, with the reactants or the products side by side, and their lowest form can lie well under it. Atoms keep their numbers in the clean stack, but for added ones and the site's own H, which follow those, and z runs across the layers. Each near atom is given in one periodic image, so a bond may cross the cell's edge. An IAO charge is an atom's charge in our DFT code's intrinsic atomic orbitals. This thin cell's gap is wider than the bulk's, so it can hold a carrier on atoms that it would leave in a thick layer.", "bonds_in_HSE06": {"broken": ["Si6–H290", "O161–H291"], "formed": ["H290–H291"]}, "barrier_eV": {"HSE06": 0.47, "HISS": 0.57, "r²SCAN": 0.41}, "reverse_barrier_eV": {"HSE06": 0.5, "HISS": 0.51}, "reaction_energy_eV": {"HSE06": -0.03, "HISS": 0.06}, "eV over the neutral dangling bond alone, H₂ in the gas and a hole at the valence edge of Si₀.₇₅Ge₀.₂₅": {"start": {"HSE06": 0.55, "HISS": 0.35, "r²SCAN": 0.9}, "top": {"HSE06": 1.03, "HISS": 0.92, "r²SCAN": 1.31}, "end": {"HSE06": 0.53, "HISS": 0.41}}, "agreement_of_the_functionals": {"spread_of_the_barrier": "0.16 eV, or 34% of HSE06's barrier", "all_give_the_reaction_energy_one_sign": false}, "paths": {"HSE06": {"distance_along_it_angstrom": [0.0, 1.16, 2.05, 3.01, 4.14, 4.96, 5.88], "uncorrected_energy_eV": [0.0, 0.01, 0.49, 0.12, -0.02, 0.05, 0.05], "lengths_angstrom": {"Si6–H290": [1.48, 1.48, 1.59, 1.79, 1.8, 2.01, 2.55], "O161–H291": [0.97, 0.99, 1.37, 2.26, 3.07, 3.4, 3.84], "H290–H291": [2.63, 1.87, 0.97, 0.81, 0.81, 0.78, 0.75]}}, "r²SCAN": {"distance_along_it_angstrom": [0.0, 1.17, 2.07, 2.98, 4.15, 5.12, 6.06], "uncorrected_energy_eV": [0.0, 0.03, 0.43, 0.07, -0.08, -0.05, -0.12], "lengths_angstrom": {"Si6–H290": [1.48, 1.48, 1.59, 1.77, 1.79, 2.1, 2.64], "O161–H291": [0.98, 1.0, 1.37, 2.23, 3.05, 3.46, 3.91], "H290–H291": [2.7, 1.92, 0.97, 0.81, 0.81, 0.77, 0.74]}}}, "hydrogen's_vibrations_in_r²SCAN": {"moving_atoms_with_all_others_held": ["H290", "H291"], "harmonic_modes_per_cm": {"start": [351, 584, 590, 1222, 2243, 3482], "top": ["678i", 367, 976, 1141, 1645, 1870], "end": [148, 240, 301, 337, 477, 4342]}, "zero_point_energy_to_add_eV": {"barrier": {"H": -0.153, "D": -0.109}, "reverse_barrier": {"H": 0.009, "D": 0.007}, "reaction_energy": {"H": -0.163, "D": -0.115}}}, "rates": {"about": "Estimates as (kT/h) exp(−barrier/kT), with any zero-point term above, and with no entropy or tunnelling. They are for atoms that already lie as at that end, so the supply of a reactant isn't in them. A barrier under 0.15 eV has none, nor has a path with no top between its ends, or an end that is held or that lies over a dip. The isotope ratio is from the harmonic partition functions of the modes above. An error of 0.1 eV is a factor of 18 at 125 °C, and of 6 at 400 °C.", "forward at 125 °C": {"log10_per_second": {"HSE06": 8.9, "HISS": 7.6, "r²SCAN": 9.7}, "spread_in_decades": 2.1, "rate_over_that_with_D_for_every_moving_H": 4.4}, "forward at 400 °C": {"log10_per_second": {"HSE06": 10.8, "HISS": 10.0, "r²SCAN": 11.2}, "spread_in_decades": 1.2, "rate_over_that_with_D_for_every_moving_H": 2.6}, "reverse at 125 °C": {"log10_per_second": {"HSE06": 6.5, "HISS": 6.3}, "spread_in_decades": 0.2, "rate_over_that_with_D_for_every_moving_H": 2.0}, "reverse at 400 °C": {"log10_per_second": {"HSE06": 9.3, "HISS": 9.3}, "spread_in_decades": 0.0, "rate_over_that_with_D_for_every_moving_H": 2.0}}, "electrons_in_HSE06": {"gap of Si₀.₇₅Ge₀.₂₅, eV": 0.91, "start": {"iao_charges": {"H290": -0.1, "H291": 0.44, "Si6": 0.09, "O161": -0.74}}, "top": {"iao_charges": {"H290": -0.05, "H291": 0.27, "Si6": 0.16, "O161": -0.84}}, "end": {"iao_charges": {"H290": -0.01, "H291": 0.04, "Si6": 0.26, "O161": -0.93}, "localised orbitals over the valence edge of Si₀.₇₅Ge₀.₂₅": [{"eV": 0.12, "spin": "both", "filling": 0.0, "largest_shares": {"Si6": 0.39, "Si5": 0.06}}]}}, "ends_in_HSE06": {"start": [{"atom": "H290", "bonds_angstrom": {"Si6": 1.477}}, {"atom": "H291", "bonds_angstrom": {"O161": 0.972}}, {"atom": "Si6", "bonds_angstrom": {"H290": 1.477, "Ge16": 2.355, "Ge9": 2.36, "Si5": 2.404}, "bond_angles_degrees": [105.9, 106.2, 109.2, 110.4, 111.3, 113.5]}, {"atom": "O161", "bonds_angstrom": {"H291": 0.972, "Si131": 1.78, "Si185": 1.79}, "bond_angles_degrees": [101.5, 107.9, 149.8]}], "end": [{"atom": "H290", "bonds_angstrom": {"H291": 0.749}}, {"atom": "H291", "bonds_angstrom": {"H290": 0.749}}, {"atom": "Si6", "bonds_angstrom": {"Ge16": 2.313, "Ge9": 2.345, "Si5": 2.431}, "bond_angles_degrees": [111.4, 111.9, 119.8]}, {"atom": "O161", "bonds_angstrom": {"Si131": 1.604, "Si185": 1.625}, "bond_angles_degrees": [162.8]}]}, "near_atoms_in_HSE06_angstrom": {"start": {"H291": [-1.36, 0.49, -0.74], "H290": [0.96, 0.72, 0.47], "O161": [-0.99, -0.18, -1.35], "Si6": [0.54, 0.32, 1.82], "Si131": [0.43, 0.68, -1.99], "O276": [1.84, 0.0, -1.58], "O213": [-0.03, 2.09, -1.4], "Si185": [-1.92, -1.69, -1.13], "O115": [-1.55, -2.04, 0.36], "Si5": [-1.09, -1.44, 1.85], "O111": [3.12, -1.65, 0.17], "Si243": [3.2, -0.95, -1.27], "O117": [-1.79, 3.15, 0.22], "O199": [-1.23, -2.67, -2.17], "Si257": [-1.17, 3.28, -1.27], "O258": [0.18, 0.73, -3.6], "Ge16": [-0.29, 2.16, 3.03], "O152": [-3.5, -1.36, -1.26], "Ge9": [2.38, -0.49, 3.06], "O112": [-4.15, 0.85, -0.1], "O223": [-2.44, 3.01, -2.24], "O210": [-1.8, -1.09, -4.06], "Si228": [-4.57, -0.09, -1.36], "Si211": [-1.2, -2.55, -3.82], "O180": [2.17, 4.12, -1.03], "Si21": [-1.68, 0.86, 4.43], "Si22": [1.18, -1.95, 4.46], "O113": [4.08, 3.02, 0.16], "Si203": [3.67, 3.59, -1.31], "Si3": [4.31, 3.83, 1.56]}, "top, those over 0.1 Å from the start": {"H291": [0.0, 0.0, 0.0], "H290": [0.73, 0.46, 0.44], "O161": [-0.6, -0.33, -1.18], "Si6": [0.39, 0.2, 1.97], "O276": [1.97, 0.13, -1.59], "Si185": [-1.75, -1.59, -1.12], "Si5": [-1.22, -1.56, 1.9], "Si243": [3.27, -0.87, -1.3], "O152": [-3.32, -1.18, -1.24], "Si228": [-4.47, -0.02, -1.37]}, "end, those over 0.1 Å from the start": {"H291": [1.64, 1.92, 0.4], "H290": [2.16, 1.56, 0.79], "O161": [-0.85, -0.37, -1.41], "Si6": [0.38, 0.28, 2.1], "Si131": [0.33, 0.57, -1.96], "Si185": [-1.86, -1.63, -1.19], "Si5": [-1.21, -1.53, 1.79], "O199": [-1.39, -2.8, -2.2], "Ge16": [-0.32, 2.28, 3.02]}}, "other_routes_in_r²SCAN": ["Its top lies 0.31 eV under the given one's, and in it Si6–H290 doesn't change as named."], "run_times": ["r²SCAN relaxation in our DFT code (289 atoms): 197 s on 16 vCPUs (AMD EPYC).", "r²SCAN single point with a search for lower states in our DFT code, 5 runs (288 to 290 atoms): 210 to 1,568 s each on 32 vCPUs (AMD EPYC, Intel Xeon).", "sketches of the reaction's routes from a model of springs: 2 s on 2 vCPUs (AMD EPYC).", "searches for saddles and their ends with a learned potential, and not DFT (290 atoms): 58 s on one shared H100.", "r²SCAN single point in our DFT code, 4 runs (290 atoms): 75 to 204 s each on 16 vCPUs (AMD EPYC, Intel Xeon).", "r²SCAN relaxation of a reaction's end in our DFT code, 8 runs (290 atoms): 152 to 371 s each on 16 vCPUs (AMD EPYC, Intel Xeon).", "r²SCAN elastic band in our DFT code, 2 runs (290 atoms): 823 to 1,324 s each on 32 vCPUs (AMD EPYC, Intel Xeon).", "r²SCAN relaxation of a reaction's end in our DFT code (288 atoms): 202 s on 32 vCPUs (AMD EPYC).", "HSE06 relaxation in our DFT code (289 atoms): 642 s on 32 vCPUs (AMD EPYC).", "HSE06 single point with a search for lower states in our DFT code, 2 runs (288 to 289 atoms): 67 to 87 s each on one H200.", "HSE06 relaxation of a reaction's end in our DFT code, 3 runs (288 to 290 atoms): 25 to 43 s each on one H200.", "HSE06 elastic band in our DFT code (290 atoms): 190 s on one H200.", "HSE06 single point with a search for lower states in our DFT code, 3 runs (290 atoms): 1,615 to 4,796 s each on 60 vCPUs (AMD EPYC, Intel Xeon).", "HISS single point with a search for lower states in our DFT code, 3 runs (290 atoms): 2,046 to 3,153 s each on 60 vCPUs (AMD EPYC, Intel Xeon).", "HISS single point with a search for lower states in our DFT code (289 atoms): 105 s on one H100.", "HISS single point with a search for lower states in our DFT code (288 atoms): 80 s on one H200.", "r²SCAN displacements of hydrogen in our DFT code, 3 runs (290 atoms): 604 to 1,316 s each on 16 vCPUs (AMD EPYC, Intel Xeon)."]}